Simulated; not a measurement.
{"formula": "KBe2AlF8", "space_group": "R-3m", "property": "spin–orbit splittings at the band edges", "method": {"name": "r²SCAN with spin–orbit coupling", "program": "dft", "known_error": "In our tests on 11 semiconductors with no atom heavier than tellurium, r²SCAN's split-off energies were typically 5% under the measured ones (in Carrier and Wei, arXiv:cond-mat/0403409), while its gaps are usually too narrow, and its spin splittings have had only one test against measurement (Sakano et al., arXiv:1205.3005)."}, "notes": ["The bands, and so the gap, were made self-consistent with spin–orbit coupling, with no atom moved.", "The crystal has an inversion, which with time reversal keeps every level twofold, so no band's spins are split.", "Coordinates of k are in the reciprocal axes of the conventional cell.", "The remaining notes are on the crystal's structure and ground state.", "The gap of a halide in r²SCAN is typically 25 to 35% too narrow, by our tests."], "structure": {"cell": {"a": 5.012, "c": 22.678}, "sites": [["K", "3a", 0, 0, 0], ["Be", "6c", 0, 0, 0.2391], ["Al", "3b", 0, 0, 0.5], ["F", "6c", 0, 0, 0.3044], ["F", "18h", 0.1666, 0.8334, 0.4534]], "relaxed_in": "r²SCAN", "starting_structure": "a calculated one from the Alexandria database"}, "values": {"r²SCAN_gap_without_the_coupling_eV": 7.62, "r²SCAN_gap_with_the_coupling_eV": 7.6, "valence_top_at": "zone-boundary point k = (0, 0, 1.5)", "conduction_bottom_at": "Γ", "valence_spin_splitting_meV": 0, "valence_spin_splitting_coefficient_α_eV_Å": 0, "conduction_spin_splitting_meV": 0, "conduction_spin_splitting_coefficient_α_eV_Å": 0}, "ground_state": {"method": "r²SCAN", "program": "dft", "energy_above_hull_meV_per_atom": 38, "magnetic_order": "none"}, "notes_on_the_results": {"notes": ["Without the coupling, neither edge is a threefold level that lies clear of the other bands, so no split-off energy is given."]}, "run_times": {"this_property": ["r²SCAN+SOC single point with band energies (12 atoms, 64 k-points, with a search for the band edges over many further k-points): 5 s on 16 vCPUs (Intel Xeon)."]}}